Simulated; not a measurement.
{"formula": "La3MgCu2", "space_group": "P4/mmm", "property": "relaxed structure and formation energy", "method": {"name": "r²SCAN", "program": "dft", "known_error": "On alloys and other crystals with few anions or none in our tests, it missed measured formation enthalpies by 0.05 eV per atom and volumes by 1.5% on average. Its competing phases and elements may have used any of our builds. Put on one zero, their energies agreed within 0.13 meV per atom in nine of ten, but about one magnetic run in fifty ended in another state."}, "notes": ["A learned potential took the relaxation's first steps, and DFT finished it. No distortion of lower symmetry was looked for, except any that an order of spins or orbitals brings, so the crystal may be unstable against one.", "The hull is built from a list of measured and predicted phases of these elements, in the same method. Most of those were relaxed by a learned potential and then loosely by DFT, which in a few left the potential's cell as it was.", "In our tests the cohesive energies of 22 transition metals missed by 0.4 eV per atom on average, and a compound carries its elements' errors in proportion.", "The states at the Fermi level are averaged over about 0.1 eV.", "A label such as La1 counts that element's sites, in the structure's order.", "The formation energy is relative to double hcp La, hcp Mg and fcc Cu.", "Our list of phases has no other structure of this formula, so none was compared."], "structure": {"cell": {"a": 3.681, "c": 11.807}, "sites": [["La", "1a", 0, 0, 0], ["La", "2g", 0, 0, 0.3006], ["Mg", "1d", 0.5, 0.5, 0.5], ["Cu", "2h", 0.5, 0.5, 0.1578]], "relaxed_in": "r²SCAN", "before_relaxation": {"source": "a calculated one from the Alexandria database", "space_group": "P4/mmm", "cell": {"a": 3.687, "c": 11.765}, "sites": [["La", "1a", 0, 0, 0], ["La", "2g", 0, 0, 0.305], ["Mg", "1d", 0.5, 0.5, 0.5], ["Cu", "2h", 0.5, 0.5, 0.1598]]}}, "values": {"formation_energy_eV_per_atom": -0.108, "energy_above_hull_meV_per_atom": 42, "cohesive_energy_eV_per_atom": 3.66, "band_gap_eV": 0.0, "states_at_fermi_level_per_eV_per_atom": 0.89, "unenhanced_sommerfeld_coefficient_mJ_per_K2_per_mol_of_atoms": 2.09, "density_g_per_cm3": 5.9, "volume_Å3_per_atom": 26.66, "magnetic_order": "none", "dimensions_of_bonding": 3, "is_polar": false, "nearest_neighbours_Å": {"La–Cu": 3.1, "La–Mg": 3.51}, "neighbours": {"La1": "8 Cu at 3.20 Å and 6 La (2 at 3.55 and 4 at 3.68 Å)", "La2": "4 Cu at 3.10 Å, 4 Mg at 3.51 Å and 5 La (1 at 3.55 and 4 at 3.68 Å)", "Mg": "8 La at 3.51 Å and 4 Mg at 3.68 Å", "Cu": "8 La (4 at 3.10 and 4 at 3.20 Å)"}, "shortest_distances_of_other_pairs_Å": {"Cu–Cu": 3.68}, "lowest_mixture_of_other_formulas": [{"formula": "La2MgCu2", "space_group": "P4/mbm", "share_of_atoms": 0.625, "formation_energy_eV_per_atom": -0.175, "structure_is_from": "the Materials Project"}, {"formula": "La4Mg", "space_group": "I4/mmm", "share_of_atoms": 0.208, "formation_energy_eV_per_atom": -0.065, "structure_is_from": "the Materials Project"}, {"formula": "LaCu", "space_group": "Pnma", "share_of_atoms": 0.167, "formation_energy_eV_per_atom": -0.162, "structure_is_from": "the Materials Project"}], "energy_above_that_mixture_meV_per_atom": 42}, "notes_on_the_results": {"notes": ["No lower state came from starting with parallel or opposed spins."]}, "run_times": {"relaxation_and_ground_state": ["The learned potential PET-MAD, first guess at the structure, which DFT may not use (6 atoms): 15 s on 4 vCPUs (AMD EPYC).", "r²SCAN single point, 16 runs: from 8 s (6 atoms, 200 k-points, light settings) to 36 s (12 atoms, 98 k-points, spin-polarised, light settings) on 4 vCPUs (AMD EPYC), summing to 5.0 min.", "r²SCAN single point, 2 runs (12 atoms, 128 k-points, spin-polarised, light settings): 16 to 19 s each on 16 vCPUs (AMD EPYC).", "r²SCAN relaxation (6 atoms, 256 k-points, 4 steps): 18 s on 4 vCPUs (AMD EPYC).", "r²SCAN single point with band energies (6 atoms, 288 k-points, bands at 149 k-points): 21 s on 4 vCPUs (AMD EPYC).", "Together these used 33 vCPU-minutes."]}}